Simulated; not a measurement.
{"material": "amorphous Al₂O₃", "defect": "Mo in place of Al", "method": "These results are calculated by density functional theory, in the hybrid HSE06 unless a key names another functional. The film is modelled by 6 periodic cells, with no surface, which were chosen from 8 for a low energy and a wide gap. First the learned potential PET-MAD-S 1.6 quenched them from the melt at about 60 K/ps, with springs to keep hot anions from pairing. r²SCAN then aged each by keeping whichever of over 100 local disturbances lowered it, and r²SCAN+rVV10 relaxed it to zero stress. Plain r²SCAN then relaxed its atoms once more. Each site is a random Al atom of a cell. The film only relaxes about the defect, and isn't melted or annealed with it, so an impurity that was there during growth may be bonded otherwise. Our plane-wave PAW DFT code relaxed each charge at fixed volume and spin, first in r²SCAN (500 eV) from distorted starts and from the neighbouring charges' structures, and then in HSE06 (450 eV) from the best of those, at the k-point (¼, ¼, ¼), with Γ too for the band edges. Spin–orbit coupling and zero-point motion are left out. Charged cells have Kumagai and Oba's correction, and vertical levels that of Gake et al., both in our own code, with the film's dielectric constants from perturbation theory in r²SCAN, at Γ in one to three of its cells.", "known_error": "In our tests, mostly on vacancies, H and main-group guests in oxides and nitrides, a site's thermodynamic level in HSE06 moved by 0.05 eV in VASP at the same structures (root mean square), by 0.2 in a cell four times as large, and by 0.2 with 60% more starts, which moved a mean of six sites by 0.1. Most hardly moved, and a few by 1 eV or more. Those starts moved HSE06's vertical levels by 0.4 eV, and formation energies in both HSE06 and r²SCAN by 0.2, apart from two sites in Si₃N₄. Where we compared them, HSE06's gaps of such cells lay from about 1.5 eV under measured ones (SiO₂ and AlN) to about 1 over (Nb₂O₅), so whether a level near an edge is in a real film's gap isn't settled.", "check_against_measurements": "In HSE06, eleven vertical levels in amorphous oxides were 0.9 eV from measured absorption, photoemission and detrapping energies (root mean square), which misses our bar of 0.6, though an absorption also has the attraction that these leave out. The error in a change was 1.2 eV, against 2.1 for predicting none. HSE06's thermodynamic levels in two silicate glasses failed against redox potentials in melts: under 80% of pairs were in order, and changes were worse than predicting none. A melt compensates each charge and these cells don't, and the errors follow the defect's charge, by about 1 eV for each unit.", "definitions": "A level is the Fermi level at which two relaxed charges are equal in energy, whatever barrier lies between them. A vertical level keeps the atoms of its first charge, and has no attraction between electron and hole. Each method's edges are its own highest filled and lowest empty levels of the same cell with nothing added. They can be tail states, and they and the film's own traps can lie on the miscoordinated atoms that a fast quench leaves. U is the level at which a charge gains an electron less that at which it loses one. It is given only at sites where every carrier is on or beside the defect, and the spin on the Mo changes in both steps with no bond between anions made or broken, so its mean needn't be the difference of the mean levels. A carrier counts as spread if under about half of it lies in a sphere of 15 atoms' volume. So small a cell can't hold a shallow, hydrogen-like state. A state with no unpaired electron is spin-restricted. Each method has its own state of each charge, which is the lowest that it found, except that one with a spread carrier has to be 0.7 eV lower to count, and one with a carrier trapped elsewhere 0.5 eV. Charges that weren't tried can be lower, as the film itself can trap further carriers. A bond is any contact within 0.45 Å of the covalent radii's sum that no third atom bridges at over 80°. Formation energies have the Fermi level at the method's own valence edge, and exchange atoms with bcc Mo and fcc Al. They leave out what the glass itself gained, where undoing the defect shows a gain. If the Mo held all the change, its formal valence would be the charge plus 3. An atom's spin or share is that in its Voronoi cell.", "charges_tried": ["+3", "+2", "+1", "0", "−1"], "site": "3 of 6", "place_angstrom": [4.57, 7.96, 0.97], "bonds_of_the_Al_that_was_there_in_r2scan": "O at 1.74, O at 1.80, O at 1.81, O at 1.84, O at 2.04 Å", "the_host_cells_atoms_by_number_of_bonds_in_r2scan": {"Al": {"4": 24, "5": 19, "6": 1}, "O": {"2": 4, "3": 59, "4": 3}}, "structure_before_relaxing_made_from_the_r2scan_host": {"lattice_angstrom": [[10.36, -0.039, 0.271], [-0.034, 10.699, -0.003], [0.277, 0.0, 10.578]], "positions_angstrom": {"Al1": [6.64, 3.49, 2.89], "Al2": [4.87, 0.6, 7.61], "Al3": [2.27, 4.06, 1.76], "Al4": [3.29, 3.56, 9.6], "Al5": [0.26, 8.84, 6.88], "Al6": [3.86, 2.22, 3.16], "Al7": [3.17, 7.87, 3.93], "Al8": [5.97, -0.2, 2.23], "Al9": [10.06, 8.43, 10.14], "Al10": [8.07, 2.17, 9.55], "Al11": [4.71, -0.04, 4.65], "Al12": [8.14, 10.13, 8.16], "Al13": [0.46, 6.26, 5.13], "Al14": [3.46, 5.35, 4.43], "Al15": [5.37, 5.02, 0.51], "Al16": [1.55, 4.8, 7.58], "Al17": [7.13, 4.72, 5.48], "Al18": [10.1, 0.79, 10.67], "Al19": [1.89, 7.46, 0.78], "Al20": [8.29, 7.27, 4.02], "Al21": [7.85, 9.95, 4.78], "Al22": [5.95, 6.98, 3.01], "Al23": [2.87, 0.37, 9.79], "Al24": [0.23, 5.87, 2.11], "Al25": [1.54, 1.74, 7.71], "Al26": [4.91, 2.13, 0.48], "Al27": [2.73, 7.64, 8.69], "Al28": [7.89, 6.03, 0.9], "Al29": [6.01, 8.45, 6.64], "Al30": [8.56, 1.35, 2.71], "Al31": [9.77, 3.57, 4.16], "Al32": [2.48, 9.98, 6.29], "Al33": [5.62, 10.11, 9.77], "Al34": [0.95, 1.42, 2.79], "Al35": [2.71, 10.08, 2.18], "Al36": [9.54, 3.67, 7.27], "Al37": [4.51, 5.61, 7.4], "Al38": [10.14, 9.27, 2.44], "Al39": [4.81, 3.06, 5.75], "Al40": [7.15, 7.49, 9.43], "Al41": [9.93, 0.85, 5.75], "Al42": [10.46, 4.06, 10.46], "Al43": [6.22, 3.58, 8.28], "O44": [9.73, 6.1, 3.99], "O45": [8.01, 3.18, 8.09], "O46": [0.76, 10.31, 5.93], "O47": [9.71, 9.16, 8.56], "O48": [5.12, 10.07, 6.33], "O49": [7.03, 6.0, 4.34], "O50": [5.39, 2.39, 2.24], "O51": [5.5, 8.72, 2.36], "O52": [8.98, 8.91, 3.73], "O53": [2.1, 6.56, 4.51], "O54": [1.24, 0.91, 9.28], "O55": [1.8, 3.81, 10.6], "O56": [6.08, 3.57, 4.6], "O57": [1.96, 5.85, 1.54], "O58": [8.75, 4.0, 5.64], "O59": [3.99, 3.88, 0.65], "O60": [2.33, 10.07, 0.54], "O61": [8.89, 0.64, 4.27], "O62": [9.52, 5.29, 1.0], "O63": [4.83, 7.33, 7.3], "O64": [8.72, 0.54, 9.47], "O65": [9.81, 9.76, 0.74], "O66": [3.24, 9.4, 4.8], "O67": [7.5, 0.5, 1.72], "O68": [6.82, 5.84, 10.0], "O69": [4.52, 6.76, 4.11], "O70": [0.61, 4.18, 2.72], "O71": [6.48, 0.24, 8.48], "O72": [6.27, 4.9, 6.99], "O73": [6.35, -0.06, 4.04], "O74": [3.4, 4.04, 3.31], "O75": [10.36, 2.04, 7.15], "O76": [5.26, 6.37, 12.15], "O77": [8.5, 10.51, 6.46], "O78": [2.94, 0.8, 7.09], "O79": [3.82, 1.87, 9.85], "O80": [7.62, 7.09, 2.31], "O81": [2.41, 2.12, 2.14], "O82": [4.13, 1.72, 4.85], "O83": [1.13, 10.33, 2.92], "O84": [2.72, 6.01, 7.96], "O85": [10.08, 7.45, 6.29], "O86": [6.79, 4.61, 1.56], "O87": [3.88, 4.59, 5.97], "O88": [6.04, 8.53, 10.32], "O89": [5.19, 0.34, 0.63], "O90": [4.09, 0.24, 2.92], "O91": [7.08, 8.35, 5.21], "O92": [0.41, 2.14, 4.32], "O93": [2.04, 8.68, 7.39], "O94": [2.98, 8.29, 2.2], "O95": [10.09, 1.34, 1.84], "O96": [8.33, 3.04, 3.17], "O97": [6.45, 2.78, 9.97], "O98": [4.09, 10.17, 8.88], "O99": [7.21, 8.49, 7.98], "O100": [10.36, 4.52, 8.72], "O101": [8.67, 7.4, 10.3], "O102": [3.35, 7.56, -0.3], "O103": [0.7, 4.76, 6.04], "O104": [5.34, 2.32, 7.24], "O105": [2.33, 3.29, 8.04], "O106": [1.25, 7.65, 9.76], "O107": [4.68, 4.48, 8.83], "O108": [9.48, 2.62, 10.47], "O109": [10.73, 7.66, 2.03], "Mo110": [4.57, 7.96, 0.97]}}, "gap_in_hse06_ev": 5.53, "gap_in_r2scan_ev": 4.41, "levels": [{"charges": "+3/+2", "above_valence_edge_in_hse06_ev": 0.91, "below_conduction_edge_in_hse06_ev": 4.61, "above_valence_edge_in_r2scan_ev": 0.27}, {"charges": "+2/+1", "above_valence_edge_in_hse06_ev": 2.53, "below_conduction_edge_in_hse06_ev": 3.0, "above_valence_edge_in_r2scan_ev": 1.81}, {"charges": "+1/0", "above_valence_edge_in_hse06_ev": 3.32, "below_conduction_edge_in_hse06_ev": 2.21, "above_valence_edge_in_r2scan_ev": 2.5}, {"charges": "0/−1", "above_valence_edge_in_hse06_ev": 5.3, "below_conduction_edge_in_hse06_ev": 0.22, "above_valence_edge_in_r2scan_ev": 4.4}], "vertical_levels": [{"from_charge": "+3", "to_charge": "+2", "above_valence_edge_in_hse06_ev": 2.26, "below_conduction_edge_in_hse06_ev": 3.26}, {"from_charge": "+2", "to_charge": "+3", "above_valence_edge_in_hse06_ev": -0.35, "below_conduction_edge_in_hse06_ev": 5.88, "notes_on_hse06": ["Here it lies within the valence band."]}, {"from_charge": "+2", "to_charge": "+1", "above_valence_edge_in_hse06_ev": 3.76, "below_conduction_edge_in_hse06_ev": 1.77}, {"from_charge": "+1", "to_charge": "+2", "above_valence_edge_in_hse06_ev": 1.36, "below_conduction_edge_in_hse06_ev": 4.16}, {"from_charge": "+1", "to_charge": "0", "above_valence_edge_in_hse06_ev": 5.36, "below_conduction_edge_in_hse06_ev": 0.16}, {"from_charge": "0", "to_charge": "+1", "above_valence_edge_in_hse06_ev": 1.68, "below_conduction_edge_in_hse06_ev": 3.85}, {"from_charge": "−1", "to_charge": "0", "above_valence_edge_in_hse06_ev": 3.34, "below_conduction_edge_in_hse06_ev": 2.19}], "u_by_charge_in_hse06_ev": {"+2": 1.61, "+1": 0.79, "0": 1.99}, "states_in_hse06": [{"charge": "+3", "unpaired_electrons": 0, "lowest_of_the_charges_tried_at_fermi_levels": "below 0.91 eV", "formation_energy_in_r2scan_ev": 0.71, "correction_included_in_hse06_ev": 2.53, "bonds_of_the_added_Mo": "O at 1.72, O at 1.73, O at 1.89, O at 1.93, O at 2.00, O at 2.52 Å", "unpaired_electrons_tried_in_either_method": [0, 2], "starts": {"HSE06": 2, "r²SCAN": 14}, "largest_force_ev_per_angstrom": 0.043, "relaxed_positions_of_atoms_that_moved_over_0.15_angstrom": {"Al1": [6.71, 3.14, 2.91], "Al6": [3.68, 2.25, 3.27], "Al7": [3.34, 7.79, 3.99], "Al8": [5.87, 0.45, 2.27], "Al9": [10.06, 8.62, 10.08], "Al10": [7.92, 2.14, 9.82], "Al14": [3.27, 5.27, 4.49], "Al15": [5.46, 4.79, 0.34], "Al16": [1.55, 4.7, 7.34], "Al17": [7.24, 4.52, 5.53], "Al19": [1.7, 7.36, 0.67], "Al22": [6.08, 6.04, 3.06], "Al26": [4.72, 2.24, 0.55], "Al27": [2.57, 7.55, 8.56], "Al28": [8.0, 6.32, 0.85], "Al30": [8.76, 1.7, 2.88], "Al31": [10.04, 3.73, 4.47], "Al33": [5.71, 10.27, 9.7], "Al36": [9.37, 3.4, 7.51], "O45": [7.86, 2.98, 8.26], "O47": [9.75, 9.35, 8.52], "O49": [7.12, 5.88, 4.51], "O50": [5.15, 2.31, 2.32], "O51": [5.45, 9.12, 1.95], "O56": [6.15, 3.4, 4.64], "O58": [8.86, 3.95, 5.91], "O60": [2.82, 9.96, 0.57], "O64": [8.59, 0.51, 9.72], "O67": [7.32, 1.55, 2.0], "O68": [6.96, 5.89, 10.16], "O69": [4.54, 6.5, 3.91], "O71": [6.54, 0.38, 8.41], "O76": [5.23, 6.5, 11.94], "O80": [7.43, 7.01, 2.37], "O85": [10.06, 7.37, 6.43], "O86": [6.36, 4.62, 1.97], "O88": [5.91, 8.55, 10.11], "O89": [5.42, 0.57, 0.53], "O96": [8.49, 3.32, 3.44], "O97": [6.37, 3.07, 10.21], "O100": [10.36, 4.48, 8.56], "O101": [8.62, 7.67, 10.32], "O102": [3.23, 7.54, -0.41], "O103": [0.95, 4.72, 5.66], "Mo110": [4.47, 8.1, 0.96]}}, {"charge": "+2", "unpaired_electrons": 1, "carriers": "on or beside the defect", "lowest_of_the_charges_tried_at_fermi_levels": "above 0.91 eV and below 2.53 eV", "formation_energy_in_r2scan_ev": 0.98, "correction_included_in_hse06_ev": 1.21, "bonds_of_the_added_Mo": "O at 1.74, O at 1.84, O at 1.95, O at 1.96, O at 2.06, O at 2.46 Å", "atoms_with_most_spin": [{"atom": "Mo110", "spin": 0.78}, {"atom": "O76", "spin": 0.11, "from_the_added_atom_angstrom": 1.8, "bonds": "Mo at 1.84, Al at 1.88, Al at 1.96 Å"}], "unpaired_electrons_tried_in_either_method": [1], "starts": {"HSE06": 1, "r²SCAN": 7}, "largest_force_ev_per_angstrom": 0.008, "relaxed_positions_of_atoms_that_moved_over_0.15_angstrom": {"Al1": [6.71, 3.14, 2.91], "Al6": [3.68, 2.24, 3.28], "Al7": [3.32, 7.78, 4.01], "Al8": [5.85, 0.43, 2.26], "Al9": [10.07, 8.61, 10.1], "Al10": [7.91, 2.14, 9.81], "Al14": [3.3, 5.27, 4.49], "Al15": [5.42, 4.9, 0.38], "Al16": [1.54, 4.7, 7.35], "Al17": [7.21, 4.54, 5.51], "Al19": [1.75, 7.37, 0.71], "Al22": [6.03, 6.08, 2.96], "Al26": [4.74, 2.27, 0.53], "Al27": [2.58, 7.55, 8.6], "Al28": [8.0, 6.28, 0.83], "Al30": [8.75, 1.68, 2.89], "Al31": [10.03, 3.72, 4.48], "Al33": [5.73, 10.23, 9.73], "Al36": [9.37, 3.4, 7.5], "O45": [7.86, 2.98, 8.25], "O47": [9.77, 9.35, 8.54], "O49": [7.08, 5.88, 4.45], "O50": [5.15, 2.31, 2.32], "O51": [5.45, 9.22, 1.96], "O56": [6.15, 3.38, 4.64], "O58": [8.84, 3.96, 5.91], "O60": [2.82, 9.96, 0.61], "O64": [8.6, 0.51, 9.71], "O67": [7.31, 1.54, 2.0], "O68": [7.01, 5.85, 10.1], "O69": [4.54, 6.51, 3.94], "O76": [5.26, 6.45, 11.93], "O80": [7.45, 7.01, 2.33], "O85": [10.09, 7.35, 6.47], "O86": [6.4, 4.6, 1.95], "O88": [6.04, 8.55, 10.12], "O89": [5.42, 0.59, 0.51], "O94": [2.95, 8.23, 2.35], "O96": [8.49, 3.31, 3.45], "O97": [6.37, 3.07, 10.18], "O100": [10.35, 4.48, 8.57], "O101": [8.67, 7.62, 10.3], "O103": [0.91, 4.7, 5.68], "Mo110": [4.48, 8.18, 0.97]}}, {"charge": "+1", "unpaired_electrons": 2, "carriers": "on or beside the defect", "lowest_of_the_charges_tried_at_fermi_levels": "above 2.53 eV and below 3.32 eV", "formation_energy_in_r2scan_ev": 2.79, "correction_included_in_hse06_ev": 0.36, "bonds_of_the_added_Mo": "O at 1.83, O at 1.88, O at 2.00, O at 2.01, O at 2.12, O at 2.48 Å", "atoms_with_most_spin": [{"atom": "Mo110", "spin": 1.52}], "other_minima": [{"uncorrected_energy_over_this_in_hse06_ev": 0.34, "unpaired_electrons": 0}], "unpaired_electrons_tried_in_either_method": [0, 2], "starts": {"HSE06": 2, "r²SCAN": 11}, "largest_force_ev_per_angstrom": 0.039, "relaxed_positions_of_atoms_that_moved_over_0.15_angstrom": {"Al1": [6.7, 3.12, 2.91], "Al6": [3.68, 2.24, 3.28], "Al7": [3.34, 7.79, 4.0], "Al8": [5.85, 0.36, 2.26], "Al9": [10.06, 8.6, 10.11], "Al10": [7.9, 2.14, 9.81], "Al14": [3.33, 5.28, 4.49], "Al16": [1.53, 4.7, 7.33], "Al17": [7.22, 4.54, 5.5], "Al22": [6.03, 6.09, 2.95], "Al26": [4.74, 2.29, 0.55], "Al27": [2.54, 7.53, 8.62], "Al28": [7.99, 6.27, 0.82], "Al30": [8.75, 1.67, 2.88], "Al31": [10.03, 3.71, 4.48], "Al33": [5.73, 10.23, 9.76], "Al35": [2.72, 10.0, 2.32], "Al36": [9.36, 3.4, 7.5], "O45": [7.86, 2.98, 8.25], "O47": [9.76, 9.35, 8.55], "O49": [7.09, 5.89, 4.45], "O50": [5.14, 2.33, 2.32], "O51": [5.44, 9.28, 2.06], "O53": [2.16, 6.66, 4.62], "O56": [6.15, 3.39, 4.64], "O58": [8.84, 3.95, 5.9], "O60": [2.78, 9.96, 0.61], "O63": [4.93, 7.27, 7.19], "O64": [8.6, 0.51, 9.7], "O67": [7.3, 1.51, 2.0], "O68": [7.0, 5.85, 10.09], "O69": [4.56, 6.52, 3.96], "O76": [5.29, 6.43, 11.97], "O80": [7.48, 7.01, 2.33], "O84": [2.65, 5.95, 7.84], "O85": [10.11, 7.34, 6.47], "O86": [6.44, 4.59, 1.95], "O88": [6.09, 8.58, 10.13], "O89": [5.4, 0.62, 0.52], "O90": [3.96, 0.33, 3.02], "O94": [2.88, 8.22, 2.37], "O96": [8.49, 3.29, 3.45], "O97": [6.37, 3.07, 10.18], "O100": [10.35, 4.48, 8.56], "O101": [8.67, 7.6, 10.29], "O102": [3.2, 7.49, -0.43], "O103": [0.9, 4.7, 5.67], "Mo110": [4.47, 8.17, 0.97]}}, {"charge": "0", "unpaired_electrons": 3, "carriers": "on or beside the defect", "lowest_of_the_charges_tried_at_fermi_levels": "above 3.32 eV and below 5.30 eV", "formation_energy_in_r2scan_ev": 5.29, "bonds_of_the_added_Mo": "O at 1.99, O at 2.03, O at 2.03, O at 2.07, O at 2.11, O at 2.36 Å", "atoms_with_most_spin": [{"atom": "Mo110", "spin": 2.32}, {"atom": "O102", "spin": 0.12, "from_the_added_atom_angstrom": 2.0, "bonds": "Al at 1.77, Al at 1.84, Mo at 2.03 Å"}, {"atom": "O88", "spin": 0.1, "from_the_added_atom_angstrom": 2.0, "bonds": "Al at 1.72, Al at 1.74, Mo at 2.03 Å"}], "unpaired_electrons_tried_in_either_method": [1, 3], "starts": {"HSE06": 1, "r²SCAN": 12}, "largest_force_ev_per_angstrom": 0.035, "relaxed_positions_of_atoms_that_moved_over_0.15_angstrom": {"Al19": [1.78, 7.35, 0.7], "Al27": [2.57, 7.54, 8.61], "O51": [5.53, 8.83, 2.56], "O60": [2.7, 9.94, 0.6], "O76": [5.3, 6.52, 12.15], "O94": [2.77, 8.27, 2.41], "O102": [3.21, 7.39, -0.46], "Mo110": [4.33, 8.28, 0.97]}}, {"charge": "−1", "unpaired_electrons": 4, "carriers": "on or beside the defect", "lowest_of_the_charges_tried_at_fermi_levels": "above 5.30 eV", "formation_energy_in_r2scan_ev": 9.69, "correction_included_in_hse06_ev": 0.05, "bonds_of_the_added_Mo": "O at 2.06, O at 2.06, O at 2.07, O at 2.19, O at 2.21 Å", "atoms_with_most_spin": [{"atom": "Mo110", "spin": 2.99}, {"atom": "O76", "spin": 0.14, "from_the_added_atom_angstrom": 2.2, "bonds": "Al at 1.72, Al at 1.78, Mo at 2.21 Å"}, {"atom": "O88", "spin": 0.13, "from_the_added_atom_angstrom": 2.1, "bonds": "Al at 1.71, Al at 1.72, Mo at 2.06 Å"}, {"atom": "O102", "spin": 0.13, "from_the_added_atom_angstrom": 2.1, "bonds": "Al at 1.76, Al at 1.84, Mo at 2.07 Å"}], "other_minima": [{"uncorrected_energy_over_this_in_hse06_ev": 0.1, "unpaired_electrons": 2}], "unpaired_electrons_tried_in_either_method": [0, 2, 4], "starts": {"HSE06": 2, "r²SCAN": 13}, "largest_force_ev_per_angstrom": 0.029, "relaxed_positions_of_atoms_that_moved_over_0.15_angstrom": {"Al15": [5.35, 5.12, 0.7], "Al22": [5.97, 7.03, 3.18], "O51": [5.64, 8.79, 2.66], "O68": [6.69, 5.95, 10.12], "O69": [4.54, 6.85, 4.33], "O73": [6.37, 0.1, 4.1], "O76": [5.23, 6.21, 12.54], "O88": [6.42, 8.73, 10.31], "O94": [2.87, 8.27, 2.33], "O101": [8.73, 7.27, 10.25], "O102": [3.31, 7.42, -0.44], "Mo110": [4.61, 8.17, 0.99]}}]}